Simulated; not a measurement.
{"material": "amorphous SiO₂/largely crystalline HfO₂ with an oxide layer of 75% Al and 25% La", "family": "dipole layers between amorphous silica and largely crystalline hafnia", "design": {"dopant": "Al", "codopant": "La", "share": 25}, "added_cations_1e14_per_cm2": {"Al": 5.44, "La": 1.81}, "method": "Learned potentials made this structure. NEP89 quenched the two films, and PET-MAD relaxed them, and then, with every mass set to 25 u, melted the middle of the stack at 5000 K, held it at 3200 K for 4.5 ps, cooled it to 1400 K in 9 ps and then to 100 K, and relaxed it. r²SCAN at 500 eV (PAW, Γ point, dipole correction) then relaxed it for up to 12 steps, towards 0.12 eV/Å. Atoms tagged 0 stayed where the potentials put them, and those tagged 2 moved as one body. The undoped stacks' and crystalline oxides' values were calculated beforehand in the DFT code, with the same PAW files. A threshold shift is the vacuum step of a blank, which is the same stack with a layer of HfO₂, less this stack's.", "check_against_measurements": "This method missed its check: for six elements, differences between mean shifts were 0.32 V off, where 0.25 was allowed and predicting no change gives 0.44. That supports a large change's direction, and not its size. The other quantities are unchecked. Measured with Al alone, in other stacks: +40 mV for each 10¹⁴/cm² (Suarez-Segovia et al., IEEE Electron Device Letters), and +0.12 V for 0.56 nm of its oxide (Zheng et al., IEEE Transactions on Electron Devices, 2022).", "limits": "There is no silicon channel, gate metal or fixed charge, and the layer was put at the interface by hand. The potentials have no explicit long-range electrostatics. PET-MAD's energies favour large dipoles more than r²SCAN's do, so it probably exaggerates differences between layers. The slab's free faces can set its gap. The melt's height is fixed by an assumed volume for each oxide, which the added thickness mostly repeats.", "note": "This is one small glass. Its step scatters from glass to glass by 0.6 to 1.2 V, depending on the layer, so only the mean of many is a prediction. A state's shares are as the DFT code divides it among the atoms, and another division would give other shares.", "zero_of_the_shifts": "The blank only adds HfO₂ to HfO₂, which should shift nothing, yet its vacuum step lies 0.26 ± 0.05 V from that of the stack with no layer, for an unknown cause. So the zero of these shifts is unsure by about that much, and those from the blank were mostly more negative than the measured ones. This layer's mean shift is negative from the blank and positive from the stack with no layer, so the calculation doesn't show which way it moves a threshold.", "threshold_shift_of_all_cells_V": {"mean": -0.22, "standard_error": 0.081, "cells": 126, "mean_from_the_stack_with_no_layer": 0.052}, "r2SCAN": {"vacuum_step_hafnia_less_silica_eV": -1.719, "slab_gap_eV": 3.905, "highest_filled_state_shares": {"O": 0.95, "Si": 0.01, "Hf": 0.02, "Al": 0.01, "La": 0.0}, "lowest_empty_state_shares": {"O": 0.39, "Si": 0.0, "Hf": 0.6, "Al": 0.0, "La": 0.0}, "threshold_shift_V": 0.548, "largest_force_left_eV_per_angstrom": 0.119, "dopants": {"Al": {"effective_coordination_number": 4.2, "oxygen_bond_angstrom": 1.791, "share_of_its_oxygens_on_Si": 0.25, "share_of_its_oxygens_on_Hf": 0.6}, "La": {"effective_coordination_number": 5.89, "oxygen_bond_angstrom": 2.468, "share_of_its_oxygens_on_Si": 0.31, "share_of_its_oxygens_on_Hf": 0.62}}, "Si_O_Si_bridges": 45, "oxygens_on_one_Si": 6, "O_O_bonds": 0}, "structure_from_the_learned_potentials": {"cell_angstrom": [10.5, 10.5, 29.0], "elements": "O O O O O Si Si O O O O O O O Si O O Si O O O Si Si Si Si O O Si O O O Si O Si O O O O O O O Si O O O Si O Si O O Si Si O O Si O Si O O Si Si O O O Si O Si O O Si O Si Hf Hf Hf Hf Hf O O O O Hf O O Hf O Hf Hf Hf O O O O Hf O Hf O O O O O O O O O O O O O O O Hf Hf O Hf O Hf O O O Hf O Hf O O O O Hf O Hf O Hf Hf Hf O O O O O O O O O Hf Al O O O La Al Al Al O La O O O O O O O Al O Al", "tags": "11101111001111100001111010001011000001101101100001000001001011000110000121212121212221212211122211122221221121121221221211112211111121221221221111111111111111111111", "positions_angstrom": [[2.472, 8.372, 10.823], [2.08, 4.873, 10.296], [1.932, 1.401, 11.754], [6.349, 4.383, 5.936], [7.073, 8.832, 9.616], [4.124, 5.939, 13.55], [1.54, 5.308, 11.792], [5.0, 6.727, 12.304], [3.03, 7.819, 6.288], [0.044, 4.913, 8.667], [10.487, 0.342, 10.045], [8.254, 3.588, 12.225], [8.261, 9.478, 12.058], [6.211, 4.763, 11.494], [1.549, 8.286, 12.142], [4.617, 9.996, 6.457], [5.6, 1.878, 5.942], [1.66, 4.864, 8.723], [2.139, 3.711, 7.691], [2.813, 5.264, 12.807], [7.537, 7.034, 11.502], [6.736, 3.229, 11.611], [2.506, 9.227, 9.483], [7.954, 4.515, 6.2], [6.074, 6.322, 11.107], [3.749, 8.804, 8.637], [10.024, 2.492, 7.622], [2.183, 3.877, 6.07], [6.673, 2.676, 10.09], [4.959, 3.397, 8.016], [0.552, 9.593, 12.211], [9.719, 3.155, 11.647], [3.728, 3.622, 5.64], [8.817, 10.15, 6.337], [9.662, 0.844, 5.605], [1.021, 2.878, 5.474], [1.15, 9.013, 8.635], [6.052, 2.37, 12.73], [6.044, 6.54, 9.496], [2.187, 6.271, 8.128], [0.33, 4.239, 12.097], [3.375, 1.078, 11.04], [5.723, 0.973, 8.415], [9.521, 8.369, 10.033], [2.818, 0.264, 9.759], [6.803, 7.678, 8.487], [1.872, 5.429, 5.661], [10.202, 9.527, 9.119], [5.679, 7.827, 7.318], [3.739, 6.823, 14.87], [5.149, 3.364, 6.388], [10.038, 2.383, 5.994], [9.385, 9.998, 7.838], [8.171, 4.303, 7.816], [5.798, 0.552, 6.833], [4.131, 2.322, 10.281], [9.48, 3.697, 8.564], [8.848, 3.365, 5.454], [9.982, 1.664, 12.214], [4.233, 8.568, 7.123], [8.112, 8.48, 10.854], [9.419, 3.122, 10.057], [7.244, 10.468, 6.453], [8.555, 5.945, 5.684], [9.135, 7.288, 6.403], [4.366, 0.347, 12.053], [5.344, 2.343, 9.202], [8.223, 7.359, 7.762], [0.26, 7.228, 6.581], [1.817, 6.752, 6.616], [8.934, 8.699, 5.602], [0.516, 0.588, 11.566], [0.909, 1.421, 23.11], [10.381, 5.166, 19.466], [3.504, 3.171, 22.025], [0.301, 8.845, 19.487], [8.752, 6.671, 22.001], [6.148, 7.054, 19.336], [2.387, 4.92, 21.729], [1.16, 3.517, 19.513], [7.632, 4.922, 21.717], [5.232, 1.047, 19.46], [4.875, 3.175, 23.498], [7.317, 10.165, 23.535], [6.169, 1.42, 23.121], [8.911, 9.695, 19.791], [3.505, 6.673, 22.022], [3.249, 0.956, 16.301], [8.75, 10.171, 22.0], [2.061, 3.169, 23.546], [1.563, 5.268, 17.453], [8.952, 6.742, 19.868], [3.719, 10.172, 19.97], [6.169, 4.921, 23.118], [10.119, 3.171, 23.476], [0.913, 4.918, 23.111], [3.819, 3.029, 16.468], [3.357, 8.058, 17.76], [5.107, 4.79, 14.203], [4.914, 1.427, 21.539], [4.914, 8.421, 21.538], [7.318, 6.671, 23.532], [2.06, 6.671, 23.538], [1.111, 0.041, 19.802], [7.633, 8.42, 21.714], [10.161, 1.424, 21.52], [4.066, 3.182, 19.619], [4.605, 0.481, 17.598], [10.162, 8.425, 21.522], [9.573, 5.298, 14.858], [6.626, 6.013, 15.925], [6.171, 8.418, 23.116], [10.295, 6.095, 16.398], [7.317, 3.172, 23.534], [0.913, 8.422, 23.109], [6.223, 9.723, 19.451], [3.502, 10.174, 22.021], [4.873, 10.174, 23.493], [8.81, 7.24, 17.163], [2.058, 10.172, 23.542], [5.468, 4.407, 16.22], [0.929, 7.616, 15.654], [2.69, 3.572, 18.077], [6.499, 4.471, 18.235], [10.12, 6.672, 23.476], [4.873, 6.673, 23.498], [1.821, 1.793, 17.67], [7.747, 8.281, 18.911], [4.054, 5.276, 17.82], [8.109, 3.192, 17.983], [4.61, 0.918, 14.891], [5.241, 5.218, 19.479], [8.75, 3.172, 22.002], [0.217, 1.694, 19.212], [2.386, 1.423, 21.726], [10.162, 4.919, 21.524], [9.417, 1.684, 17.726], [2.388, 8.425, 21.728], [4.912, 4.926, 21.538], [10.497, 9.262, 17.642], [10.117, 10.177, 23.475], [7.633, 1.42, 21.723], [6.861, 8.842, 17.102], [4.567, 8.492, 19.304], [2.628, 6.556, 18.282], [2.47, 8.417, 13.397], [6.972, 3.076, 16.118], [1.081, 6.883, 19.252], [7.674, 5.573, 13.765], [2.552, 8.127, 15.079], [8.256, 9.465, 13.806], [0.317, 9.35, 15.952], [9.496, 4.716, 17.742], [6.803, 0.595, 16.304], [6.802, 1.78, 18.607], [9.484, 9.901, 14.987], [6.86, 0.022, 14.07], [9.047, 3.289, 19.869], [7.807, 7.84, 14.403], [3.643, 6.623, 19.906], [0.855, 6.792, 11.975], [5.452, 0.84, 13.33], [2.097, 9.854, 15.71], [7.431, 7.545, 16.085]]}, "structure_after_r2SCAN": {"cell_angstrom": [10.5, 10.5, 29.0], "elements": "O O O O O Si Si O O O O O O O Si O O Si O O O Si Si Si Si O O Si O O O Si O Si O O O O O O O Si O O O Si O Si O O Si Si O O Si O Si O O Si Si O O O Si O Si O O Si O Si Hf Hf Hf Hf Hf O O O O Hf O O Hf O Hf Hf Hf O O O O Hf O Hf O O O O O O O O O O O O O O O Hf Hf O Hf O Hf O O O Hf O Hf O O O O Hf O Hf O Hf Hf Hf O O O O O O O O O Hf Al O O O La Al Al Al O La O O O O O O O Al O Al", "tags": "11101111001111100001111010001011000001101101100001000001001011000110000121212121212221212211122211122221221121121221221211112211111121221221221111111111111111111111", "positions_angstrom": [[2.51, 8.515, 10.872], [2.062, 4.893, 10.297], [1.905, 1.461, 11.687], [6.349, 4.383, 5.936], [7.038, 8.884, 9.558], [4.023, 6.048, 13.466], [1.48, 5.375, 11.759], [4.892, 6.825, 12.215], [3.03, 7.819, 6.288], [0.044, 4.913, 8.667], [10.472, 0.329, 10.069], [8.213, 3.63, 12.224], [8.204, 9.653, 11.942], [6.222, 4.867, 11.469], [1.604, 8.356, 12.2], [4.617, 9.996, 6.457], [5.6, 1.878, 5.942], [1.66, 4.864, 8.723], [2.139, 3.711, 7.691], [2.734, 5.304, 12.79], [7.451, 7.165, 11.492], [6.709, 3.321, 11.567], [2.509, 9.27, 9.47], [7.954, 4.515, 6.2], [6.016, 6.414, 11.077], [3.749, 8.804, 8.637], [10.024, 2.492, 7.622], [2.183, 3.877, 6.07], [6.666, 2.75, 10.055], [4.959, 3.397, 8.016], [0.597, 9.66, 12.29], [9.68, 3.199, 11.648], [3.728, 3.622, 5.64], [8.817, 10.15, 6.337], [9.662, 0.844, 5.605], [1.021, 2.878, 5.474], [1.15, 9.013, 8.635], [5.937, 2.476, 12.629], [6.029, 6.56, 9.469], [2.187, 6.271, 8.128], [0.272, 4.313, 12.079], [3.327, 1.124, 10.949], [5.723, 0.973, 8.415], [9.487, 8.386, 10.033], [2.783, 0.333, 9.651], [6.803, 7.678, 8.487], [1.872, 5.429, 5.661], [10.202, 9.527, 9.119], [5.679, 7.827, 7.318], [3.674, 6.772, 14.904], [5.149, 3.364, 6.388], [10.038, 2.383, 5.994], [9.385, 9.998, 7.838], [8.171, 4.303, 7.816], [5.798, 0.552, 6.833], [4.111, 2.367, 10.239], [9.48, 3.697, 8.564], [8.848, 3.365, 5.454], [9.975, 1.718, 12.227], [4.233, 8.568, 7.123], [8.064, 8.577, 10.809], [9.401, 3.128, 10.058], [7.244, 10.468, 6.453], [8.555, 5.945, 5.684], [9.135, 7.288, 6.403], [4.305, 0.358, 11.951], [5.345, 2.351, 9.188], [8.223, 7.359, 7.762], [0.26, 7.228, 6.581], [1.817, 6.752, 6.616], [8.934, 8.699, 5.602], [0.495, 0.624, 11.579], [0.589, 1.819, 22.852], [10.072, 5.51, 19.236], [3.183, 3.569, 21.767], [0.02, 9.225, 19.229], [8.432, 7.069, 21.743], [5.813, 7.447, 19.114], [2.067, 5.318, 21.471], [0.837, 3.845, 19.27], [7.312, 5.32, 21.459], [4.918, 1.428, 19.234], [4.554, 3.573, 23.24], [6.996, 10.563, 23.277], [5.848, 1.817, 22.863], [8.636, 10.074, 19.484], [3.184, 7.071, 21.764], [3.038, 1.266, 16.078], [8.43, 10.569, 21.742], [1.74, 3.566, 23.288], [1.275, 5.565, 17.214], [8.641, 7.106, 19.639], [3.405, 10.494, 19.693], [5.849, 5.319, 22.86], [9.798, 3.568, 23.218], [0.593, 5.316, 22.853], [3.583, 3.322, 16.306], [3.109, 8.285, 17.193], [5.065, 4.902, 14.023], [4.593, 1.825, 21.281], [4.594, 8.819, 21.28], [6.997, 7.069, 23.274], [1.739, 7.069, 23.28], [0.808, 0.397, 19.673], [7.313, 8.818, 21.456], [9.841, 1.822, 21.262], [3.727, 3.53, 19.416], [4.325, 0.651, 17.404], [9.841, 8.823, 21.264], [9.492, 5.594, 14.706], [6.438, 6.307, 15.813], [5.85, 8.816, 22.858], [10.066, 6.488, 16.246], [6.997, 3.57, 23.276], [0.592, 8.82, 22.851], [5.942, 10.121, 19.262], [3.182, 10.572, 21.763], [4.553, 10.572, 23.235], [8.581, 7.712, 17.016], [1.738, 10.57, 23.284], [5.167, 4.776, 16.062], [0.817, 7.918, 15.574], [2.382, 3.883, 17.862], [6.182, 4.818, 18.099], [9.8, 7.07, 23.218], [4.553, 7.07, 23.24], [1.549, 2.09, 17.459], [7.45, 8.624, 18.726], [3.732, 5.604, 17.627], [7.805, 3.584, 17.756], [4.484, 1.194, 14.753], [4.916, 5.641, 19.259], [8.43, 3.57, 21.744], [-0.074, 2.006, 18.942], [2.065, 1.821, 21.468], [9.841, 5.317, 21.266], [9.075, 2.044, 17.492], [2.068, 8.823, 21.47], [4.591, 5.324, 21.28], [10.448, 9.756, 17.402], [9.797, 10.575, 23.217], [7.312, 1.818, 21.465], [6.456, 9.113, 16.927], [4.31, 8.942, 18.855], [2.33, 6.887, 17.991], [2.528, 8.376, 13.473], [6.718, 3.46, 15.934], [0.762, 7.244, 18.919], [7.526, 5.707, 13.724], [2.578, 8.249, 15.238], [8.137, 9.661, 13.681], [0.246, 9.676, 15.709], [9.164, 5.125, 17.524], [6.599, 0.932, 16.141], [6.454, 2.168, 18.357], [9.379, 10.164, 14.782], [6.707, 0.157, 13.969], [8.73, 3.687, 19.633], [7.675, 8.047, 14.273], [3.311, 7.134, 19.582], [0.87, 6.887, 11.936], [5.326, 0.963, 13.214], [1.986, 10.166, 15.461], [7.179, 7.863, 15.927]]}, "run_times": ["melt and quench of 2 cells with the learned potential PET-MAD, 64 runs (164 atoms): 3,128 to 5,920 s each on 4 vCPUs (AMD EPYC).", "r²SCAN relaxation, 128 runs (164 atoms): 128 to 1,549 s each on 16 vCPUs (AMD EPYC, Intel Xeon).", "HSE06 single point, 4 runs (164 atoms): 584 to 747 s each on 16 vCPUs (Intel Xeon)."]}